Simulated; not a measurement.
{"formula": "C14H14CdN2O5S2", "space_group": "C2/c", "property": "band gap", "method": {"name": "HSE06, without phonons or spin–orbit coupling, but for the values that name the coupling", "program": "dft", "known_error": "In our tests on crystals other than halides to which it gave 4 to 6 eV, HSE06 missed 14 measured band gaps by 0.4 eV on average, nearly always too narrow, and 28 edges of absorption by as much, either way."}, "notes": ["Coordinates of k are in the reciprocal axes of the conventional cell."], "values": {"band_gap_eV": 4.16, "gap_type": "direct", "valence_top_at": "zone-boundary point k = (1, 0, 0)", "conduction_bottom_at": "zone-boundary point k = (1, 0, 0)", "least_direct_gap_eV": 4.16, "band_gap_with_spin_orbit_eV": 4.16}, "structure": {"cell": {"a": 21.409, "b": 6.562, "c": 15.482, "beta": 133.46}, "sites": [["N", "8f", 0.0626, 0.2132, 0.1743], ["H", "8f", 0.045, 0.2496, 0.8132], ["H", "8f", 0.0616, 0.0961, 0.6505], ["H", "8f", 0.0694, 0.4746, 0.692], ["H", "8f", 0.1466, 0.0735, 0.5945], ["H", "8f", 0.154, 0.4233, 0.64], ["H", "8f", 0.2238, 0.041, 0.442], ["H", "8f", 0.255, 0.3832, 0.6442], ["Cd", "4e", 0, 0.1962, 0.25], ["C", "8f", 0.0838, 0.0495, 0.1471], ["C", "8f", 0.0876, 0.3964, 0.1695], ["C", "8f", 0.1318, 0.0616, 0.1179], ["C", "8f", 0.1354, 0.4239, 0.1404], ["C", "8f", 0.1452, 0.3831, 0.4547], ["C", "8f", 0.1601, 0.2528, 0.1159], ["C", "8f", 0.2296, 0.473, 0.5666], ["O", "4e", 0, 0.8429, 0.25], ["O", "8f", 0.086, 0.4964, 0.3713], ["O", "8f", 0.14, 0.1913, 0.4505], ["S", "8f", 0.2262, 0.2604, 0.088]], "relaxed_in": "r²SCAN+rVV10", "starting_structure": "a measured one from the Crystallography Open Database"}, "ground_state": {"method": "r²SCAN+rVV10", "program": "dft", "energy_above_hull_meV_per_atom": 204, "band_gap_eV": 3.31, "magnetic_order": "none"}, "notes_on_the_results": {"notes": ["The valence bands are as high at a point near k = (0, 0.4, 0), to within 0.01 eV.", "Spin–orbit coupling doesn't change the gap in r²SCAN on this structure, and so is taken not to change HSE06's."]}, "run_times": {"this_property": ["HSE06 single point with band energies (76 atoms, 12 k-points, bands at 5 k-points): 35 s on 32 vCPUs (AMD EPYC).", "r²SCAN single point, 2 runs (76 atoms): 12 s (24 k-points) and 17 s (48 k-points) on 16 vCPUs (AMD EPYC).", "r²SCAN single point with band energies, 3 runs (76 atoms, 24 k-points): from 19 s (bands at 15 k-points) to 32 s (bands at 60 k-points) on 16 vCPUs (AMD EPYC), summing to 73 s.", "r²SCAN+SOC single point with band energies (76 atoms, 24 k-points, with a search for the band edges over many further k-points): 52 s on 16 vCPUs (AMD EPYC).", "Together these used 60 vCPU-minutes.", "Of these, the runs added for a study of the band edges with spin–orbit coupling (methods run: r²SCAN, r²SCAN+SOC) used 41 vCPU-minutes.", "A calculation may also rest on runs that weren't added for it."]}}